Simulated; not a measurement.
{"formula": "Sr8PdZn2", "space_group": "C2/m", "property": "plasma frequency and Fermi velocity", "method": {"name": "r²SCAN+rVV10", "program": "The DFT code and BoltzTraP2 26.3.1", "known_error": "In our tests on 28 metals, its plasma frequencies missed the measured ones by 13% in the median and were mostly too high, most of all in the magnets Fe and FeSn, at 1.7 and 2.6 times the measured."}, "notes": ["BoltzTraP2 interpolated the bands from 1378 irreducible k-points. The sums over the Fermi surface are at 300 K, without spin–orbit coupling. The plasma frequency is Drude's, unscreened. All electrons are taken to have one mean free path λ, which isn't calculated. Correlations that make electrons heavier are left out.", "These are the figures of the magnetic order that is given, and can change much with that order."], "structure": {"cell": {"a": 14.706, "b": 8.101, "c": 8.121, "beta": 91.39}, "sites": [["Sr", "4i", 0.1999, 0, 0.1165], ["Sr", "4i", 0.2947, 0, 0.6038], ["Sr", "8j", 0.0435, 0.2515, 0.7513], ["Pd", "2a", 0, 0, 0], ["Zn", "4i", 0.0874, 0, 0.4557]], "relaxed_in": "r²SCAN+rVV10", "starting_structure": "a calculated one from the Alexandria database"}, "values": {"plasma_frequency_eV": 1.35, "rms_fermi_velocity_1e5_m_per_s": 1.99, "resistivity_times_mean_free_path_1e-16_ohm_m2": 58.2, "lowest_plasma_frequency_eV": 1.25, "highest_plasma_frequency_eV": 1.47, "resistivity_times_mean_free_path_along_best_axis_1e-16_ohm_m2": 51.1, "resistivity_times_mean_free_path_along_worst_axis_1e-16_ohm_m2": 65.1}, "ground_state": {"method": "r²SCAN+rVV10", "program": "dft", "energy_above_hull_meV_per_atom": null, "magnetic_order": "antiferromagnetic"}, "notes_on_the_results": {"notes": ["The plasma frequency is 1.47 eV at 6° from a, 1.33 along b and 1.25 at 6° from the normal to the ab plane, with a root mean square of 1.35. On their own k-mesh, these sums have 0.78 states per eV and atom at the Fermi level.", "The resistivity times λ is 51.1 × 10⁻¹⁶ Ω m² at 7° from a, 60.3 along b and 65.1 at 7° from the normal to the ab plane, with a harmonic mean of 58.2.", "The remaining notes are on the crystal's structure and ground state.", "The spin density's absolute value adds up to 3.40 μB per formula unit, and the moments within atomic spheres, without their signs, to 0.27. Before it's relaxed, this state lies 10.4 meV per atom below the one without spin. Another pattern of the spins is too close in energy to rank, so the pattern is in doubt, and with it the bands near the Fermi level. DFT often gives a metal weak moments that the real one lacks, so this one's may not be real.", "The energy above the hull has no value, since the competing phases weren't searched for spins that no one atom holds, which could lower them too. The crystal's state without spin lies at least 84 meV per atom above the hull, by our list of measured and predicted phases in the same method, and perhaps much more."]}, "run_times": {"this_property": ["r²SCAN+rVV10 single point with band energies, 11 runs (22 atoms, 108 k-points, spin-polarised): from 5.6 min (bands at 460 k-points) to 12 min (bands at 459 k-points) on 16 vCPUs (Intel Xeon), summing to 78 min.", "BoltzTraP2, band interpolation and Boltzmann transport, 5 runs (22 atoms, 26 bands): from 3 s (70 irreducible k-points) to 16 s (1,378 irreducible k-points) on 4 vCPUs, summing to 31 s.", "Together these used 21 vCPU-hours."]}}